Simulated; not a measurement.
{"formula": "C11H11CdNO5", "space_group": "P-1", "property": "band gap", "method": {"name": "HSE06, without phonons or spin–orbit coupling, but for the values that name the coupling", "program": "dft"}, "notes": ["Coordinates of k are in the reciprocal axes of the conventional cell."], "values": {"band_gap_eV": 4.44, "gap_type": "indirect", "valence_top_at": "zone-boundary point k = (0.5, −0.5, 0)", "conduction_bottom_at": "zone-boundary point k = (0, 0, 0.5)", "least_direct_gap_eV": 4.48, "least_direct_gap_at": "zone-boundary point k = (0.5, −0.5, 0)", "band_gap_with_spin_orbit_eV": 4.44}, "structure": {"cell": {"a": 7.324, "b": 9.652, "c": 9.787, "alpha": 117.9, "beta": 103.78, "gamma": 91.53}, "sites": [["N", "2i", 0.1779, 0.1643, 0.154], ["H", "2i", -0.0084, 0.0247, 0.19], ["H", "2i", 0.0334, 0.7711, 0.7286], ["H", "2i", 0.055, 0.3548, 0.1647], ["H", "2i", 0.1632, 0.169, 0.3671], ["H", "2i", 0.2409, 0.2085, 0.7417], ["H", "2i", 0.2434, 0.9377, 0.0154], ["H", "2i", 0.3437, 0.9902, 0.528], ["H", "2i", 0.3171, 0.7142, 0.6254], ["H", "2i", 0.4077, 0.1037, 0.0603], ["H", "2i", 0.398, 0.0512, 0.2116], ["H", "2i", 0.4384, 0.6909, 0.3988], ["Cd", "2i", 0.2616, 0.5327, 0.0171], ["C", "2i", 0.0579, 0.8762, 0.3802], ["C", "2i", 0.0682, 0.146, 0.2516], ["C", "2i", 0.1221, 0.7488, 0.2501], ["C", "2i", 0.1358, 0.1178, 0.6359], ["C", "2i", 0.1587, 0.2799, 0.1167], ["C", "2i", 0.1932, 0.9945, 0.5165], ["C", "2i", 0.3152, 0.0579, 0.1068], ["C", "2i", 0.3695, 0.5313, 0.7678], ["C", "2i", 0.3967, 0.6205, 0.5695], ["C", "2i", 0.4332, 0.5135, 0.6273], ["C", "2i", 0.4638, 0.6076, 0.4437], ["O", "2i", 0.0326, 0.6074, 0.1752], ["O", "2i", 0.2498, 0.3033, 0.0348], ["O", "2i", 0.2682, 0.7843, 0.2188], ["O", "2i", 0.2658, 0.6313, 0.8258], ["O", "2i", 0.4249, 0.4398, 0.8261]], "relaxed_in": "r²SCAN+rVV10", "starting_structure": "a measured one from the Crystallography Open Database"}, "ground_state": {"method": "r²SCAN+rVV10", "program": "dft", "energy_above_hull_meV_per_atom": 157, "band_gap_eV": 3.51, "magnetic_order": "none"}, "notes_on_the_results": {"notes": ["Spin–orbit coupling doesn't change the gap in r²SCAN on this structure, and so is taken not to change HSE06's."], "on_the_method": {"known_error": "In our tests on crystals other than halides to which it gave 4 to 6 eV, HSE06 missed 14 measured band gaps by 0.4 eV on average, nearly always too narrow, and 28 edges of absorption by as much, either way."}}, "run_times": {"this_property": ["HSE06 single point with band energies (58 atoms, 12 k-points, bands at 8 k-points): 81 s on 16 vCPUs (AMD EPYC).", "r²SCAN single point, 2 runs (58 atoms): 12 s (24 k-points) and 19 s (80 k-points) on 16 vCPUs (AMD EPYC).", "r²SCAN single point with band energies, 2 runs (58 atoms, 24 k-points): 27 s (bands at 77 k-points) and 33 s (bands at 98 k-points) on 16 vCPUs (AMD EPYC).", "r²SCAN+SOC single point with band energies (58 atoms, 24 k-points, with a search for the band edges over many further k-points): 49 s on 16 vCPUs (AMD EPYC).", "Together these used 59 vCPU-minutes.", "Of these, the runs added for a study of the band edges with spin–orbit coupling (methods run: r²SCAN, r²SCAN+SOC) used 37 vCPU-minutes.", "A calculation may also rest on runs that weren't added for it."]}}